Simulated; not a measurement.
{"formula": "AuIrS4", "space_group": "P2/m", "property": "refractive index and optical absorption", "method": {"name": "r²SCAN by independent particles, moved to HSE06's gap, without excitons, local fields, phonons or spin–orbit coupling", "program": "dft", "known_error": "In our tests on 54 crystals with direct gaps over 1.2 eV, it missed the refractive index measured below the gap by 3% on average, while Abbe numbers were about a quarter too high, and absorption near the edge was often only half the measured."}, "notes": ["If p, d or f levels of Au and Ir form a band edge, spin–orbit coupling mixes them, which can brighten a weak or forbidden transition, though not one that parity forbids, and can shrink the spread between polarisations.", "The onsets share the error of HSE06's gap. In our tests on nine compounds of Pd, Pt or Ir without moments, none an oxide, fluoride or chloride, HSE06 missed the measured gap by 0.3 eV on average, either way.", "Coordinates of k are in the reciprocal axes of the conventional cell."], "structure": {"cell": {"a": 4.545, "b": 3.564, "c": 7.016, "beta": 91.59}, "sites": [["Au", "1a", 0, 0, 0], ["Ir", "1f", 0, 0.5, 0.5], ["S", "2m", 0.3108, 0, 0.4078], ["S", "2n", 0.1973, 0.5, 0.8167]], "relaxed_in": "r²SCAN", "starting_structure": "a guess, made by putting other elements into another crystal's structure, and relaxing or resizing it with learned potentials"}, "values": {"refractive_index_at_long_wavelengths": 3.51, "electronic_permittivity": 12.3, "refractive_index_at_589_nm": 4.03, "refractive_index_at_589_nm_by_polarisation": {"along a": 3.06, "along c": 4.21, "along b": 4.64}, "birefringence_at_long_wavelengths": 0.713, "birefringence_at_589_nm": 1.577, "abbe_number": null, "onset_of_direct_absorption_at_1_per_μm_eV": 1.57, "onset_above_band_gap_eV": 0.44, "onset_of_direct_absorption_at_10_per_μm_eV": 1.86, "direct_absorption_at_589_nm_per_μm": 18, "efficiency_of_an_ideal_solar_cell_0.5_μm_thick_by_direct_absorption_percent": 19.8}, "ground_state": {"method": "r²SCAN", "program": "dft", "energy_above_hull_meV_per_atom": 0, "magnetic_order": "none"}, "notes_on_the_results": {"notes": ["Every transition is moved up by 0.61 eV, which makes the least direct gap 1.56 eV, as in HSE06. The band gap in HSE06 is 1.13 eV, and without phonons nothing is absorbed between the two.", "The transition across r²SCAN's least direct gap, at a point near k = (0.31, 0.19, −0.44), is weak: its Kane energy 2|p|²/m is 0.51 eV, as a mean over polarisations. The first transition at that point whose mean Kane energy is 1 eV or more lies 0.81 eV higher.", "Some polarisation reaches 1 per μm at 1.56 eV, and at 1.75 eV all of them do, a spread of 0.19 eV. The first polarisation lies at 13° from a and the last at 23° from c, 81° apart.", "Up to 9 eV, the mean ε₂, smoothed by 0.1 eV, has peaks of 18 at 2.9 eV and 11 at 5.4 eV.", "Light of 589 nm lies above the direct gap, so the index there is the real part of a complex one, which we haven't tested and which can change fast with the wavelength. The mean index doesn't rise from 656 nm to 486, where it is 4.62 and 4.43, so it has no Abbe number.", "Sunlight (AM1.5G) offers 43.5 mA/cm² above the band gap of 1.13 eV, of which a film 500 nm thick on a mirror, with no reflection at its front, absorbs 26.3 by direct transitions. With only the radiative loss of a perfect absorber with that gap, a film's efficiency would be 19.8%. With so indirect a gap a real film also absorbs with a phonon's help, as silicon does, and could be far more efficient.", "The remaining notes are on the crystal's structure and ground state.", "At its size, the gap in r²SCAN is typically 20 to 40% too narrow, by our tests, and can be under half the real one."]}, "run_times": {"this_property": ["HSE06 single point with band energies (6 atoms, 128 k-points, bands at 4 k-points): 24 s on 16 vCPUs (Intel Xeon).", "r²SCAN single point with independent-particle optics (6 atoms, 288 k-points, 72-point k-mesh for the optics, 58 bands, k·p interpolation between the k-points): 49 s on 4 vCPUs (Intel Xeon).", "r²SCAN single point with independent-particle optics (6 atoms, 288 k-points, 1 k-point for the optics, 15 empty bands): 36 s on 4 vCPUs (Intel Xeon).", "Together these used 12 vCPU-minutes."]}}